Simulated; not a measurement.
{"formula": "LaCuS2", "space_group": "P2_1/c", "property": "electronic permittivity and Born charges", "method": {"name": "HSE06 perturbation theory, with the ions held, on the structure from r²SCAN", "program": "dft", "known_error": "In our tests of HSE06 on 19 crystals without moments, the electronic permittivity was typically 2% from the measured one, and at worst 35% too low."}, "notes": ["Those differ slightly, which adds to the error of any difference between the runs, and can by itself fail a check.", "The indices and the reflectance, at normal incidence, hold well below the gap and above the vibrations, and the polarisability is by Clausius and Mossotti's relation. A single permittivity is a mean over directions, and the single index and the reflectance follow from the mean electronic permittivity. The principal indices are listed lowest first, and the birefringence is their spread.", "Tensors have x along a and y in the plane of a and b, and a Born tensor is that of the atom at its site's listed position, with a row for each direction of the field. An element's sites are numbered in the structure's order.", "The structure's stability wasn't tested in HSE06.", "The remaining notes are on the crystal's structure and ground state.", "A real form can lie above another if it is made at high pressure or temperature. DFT can also misrank two forms, as r²SCAN puts rutile above anatase, and hcp Co above bcc.", "r²SCAN puts Cu's and Ag's filled d levels too high, so such a compound's gap is typically 0.6 to 1.1 eV too narrow, and can close."], "caution": "The crystal's structure or ground state is in some doubt; see the notes after the results.", "values": {"electronic_permittivity": 7.24, "refractive_index": 2.69, "principal_refractive_indices": [2.634, 2.714, 2.723], "birefringence": 0.089, "reflectance_below_the_gap": 0.21, "electronic_polarisability_Å3_per_formula_unit": 13.4, "electronic_permittivity_tensor": [[6.96, 0, -0.1], [0, 7.37, 0], [-0.1, 0, 7.39]], "born_charges_e": [{"site": "La", "mean": 4.29, "tensor": [[4.21, -0.11, 0.06], [-0.21, 4.65, -0.01], [0.08, 0.23, 4.01]]}, {"site": "Cu", "mean": 0.78, "tensor": [[0.54, -0.02, -0.02], [0.04, 0.76, 0.23], [-0.01, 0.15, 1.03]]}, {"site": "S1", "mean": -2.58, "tensor": [[-2.43, 0.04, 0.06], [0.01, -2.83, 0.21], [0.02, 0.34, -2.47]]}, {"site": "S2", "mean": -2.49, "tensor": [[-2.33, 0.5, -0.11], [0.66, -2.58, 0.05], [-0.09, 0, -2.57]]}]}, "structure": {"cell": {"a": 6.618, "b": 7.311, "c": 6.929, "beta": 98.05}, "sites": [["La", "4e", 0.1898, 0.0534, 0.301], ["Cu", "4e", 0.4258, 0.6608, 0.4496], ["S", "4e", 0.092, 0.7261, 0.4984], ["S", "4e", 0.4156, 0.1173, 0.725]], "relaxed_in": "r²SCAN", "starting_structure": "a measured one from the Crystallography Open Database"}, "ground_state": {"method": "r²SCAN", "program": "dft", "energy_above_hull_meV_per_atom": 12, "magnetic_order": "none"}, "notes_on_the_results": {"notes": ["The remaining notes are on the crystal's structure and ground state.", "The crystal lies 12 meV per atom above another structure of this formula, one from our own calculations in space group Pnma."]}, "run_times": {"this_property": ["HSE06 single point (16 atoms, 16 k-points): 21 s on 16 vCPUs (AMD EPYC).", "HSE06 DFPT permittivity and Born charges with their ground state (16 atoms, 16 k-points): 15 min on 16 vCPUs (AMD EPYC).", "HSE06 DFPT permittivity and Born charges with their ground state (16 atoms, 60 k-points): 27 min on 32 vCPUs (AMD EPYC).", "r²SCAN DFPT permittivity and Born charges with their ground state (16 atoms, 16 k-points): 73 s on 16 vCPUs (AMD EPYC).", "r²SCAN DFPT permittivity and Born charges with their ground state (16 atoms, 48 k-points, 5×5×5 k-mesh for the density and further k-points of its own for the field's response): 87 s on 16 vCPUs (AMD EPYC).", "Together these used 19 vCPU-hours."]}}